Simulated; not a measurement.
{"formula": "Ba2BiO4", "space_group": "P1", "property": "point defect", "of": {"defect": "S on O's site", "site": ["O", "1a", 0.63, 0.6256, 0.1806]}, "method": {"name": "r²SCAN supercell at one k-point, searched from several starting structures in PBEsol, corrected for its size, and set against HSE06's band edges", "program": "VASP 6.6.1, with our DFT code for the band edges and the permittivity, and pydefect 0.10.1 for the correction", "known_error": "This sort of defect wasn't checked systematically, but donors' levels deeper than 0.1 eV were 0.4 eV from measured ones on average, and anion vacancies' 0.6 eV; formation energies were 0.5 eV off for Schottky and Frenkel pairs, nearly all in halides, and a like calculation of neutral oxygen vacancies was 0.8 eV off."}, "notes": ["Charges from +2 to −2 were calculated, in a supercell of 112 atoms whose images lie 12.4 Å apart. There, at one mean-value k-point, away from Γ, VASP relaxed 15 defect structures with PBEsol, and then, with r²SCAN, the best at each charge that the defect held. A relaxation stops, often at its first step in the second functional, once it is predicted to gain under 4 meV more in the first or 8 meV in the second, and that gain is counted. One that runs out of steps may have up to 50 meV left. The size correction (after Kumagai and Oba) uses a static permittivity of 20 to 31 by axis. Of three sites it is on the one that is lowest at a charge of 0, by 0.86 and 0.91 eV in PBEsol. Its other charges were started only there, and on another site its levels may differ. Of the 16 sites that O has, only three were calculated.", "The band edges are HSE06's, by our DFT code, 0.7 eV apart. Aligned by the mean electrostatic potential, HSE06's valence-band top lies 0.31 eV below r²SCAN's, and its conduction-band bottom 0.11 eV above r²SCAN's, whose gap is 0.25 eV with the supercell's settings. These values leave out spin–orbit coupling, which narrows the ground state's gap by 0.06 eV. Unless it is said below, a deep level stays put while those edges move, so its depth changes by that edge's shift.", "An electron that might trap itself beside it wasn't sought. Only the nearest neighbours are listed, so longer bonds may be left out."], "caution": "Some of these results are doubtful; see the notes after them.", "structure": {"cell": {"a": 6.223, "b": 6.202, "c": 14.113, "alpha": 102.58, "beta": 102.72, "gamma": 90.15}, "sites": [["Ba", "1a", 0, 0, 0], ["Ba", "1a", 0.0765, 0.5949, 0.2049], ["Ba", "1a", 0.2571, 0.7192, 0.4988], ["Ba", "1a", 0.3608, 0.33, 0.7046], ["Ba", "1a", 0.4715, 0.4784, 0.9981], ["Ba", "1a", 0.6008, 0.0655, 0.2035], ["Ba", "1a", 0.7262, 0.2461, 0.4979], ["Ba", "1a", 0.8286, 0.8477, 0.7054], ["Bi", "1a", 0.1631, 0.1576, 0.3516], ["Bi", "1a", 0.413, 0.9102, 0.8515], ["Bi", "1a", 0.6667, 0.6575, 0.3515], ["Bi", "1a", 0.916, 0.408, 0.8518], ["O", "1a", 0.0535, 0.4441, 0.023], ["O", "1a", 0.0491, 0.0437, 0.1922], ["O", "1a", 0.1678, 0.1463, 0.8376], ["O", "1a", 0.1688, 0.6629, 0.84], ["O", "1a", 0.2688, 0.275, 0.5112], ["O", "1a", 0.3658, 0.8406, 0.6916], ["O", "1a", 0.3941, 0.3863, 0.3307], ["O", "1a", 0.4061, 0.9184, 0.3534], ["O", "1a", 0.4531, -0.003, 0.0111], ["O", "1a", 0.63, 0.6256, 0.1806], ["O", "1a", 0.6601, 0.1586, 0.8648], ["O", "1a", 0.6593, 0.6765, 0.8617], ["O", "1a", 0.7124, 0.6956, 0.5205], ["O", "1a", 0.7844, 0.2838, 0.683], ["O", "1a", 0.9218, 0.398, 0.3492], ["O", "1a", 0.9362, 0.9281, 0.3752]], "relaxed_in": "r²SCAN", "starting_structure": "a guess, made by putting other elements into another crystal's structure, and relaxing or resizing it with learned potentials"}, "values": {"stable_charges": null, "transition_levels": null, "formation_energy_with_fermi_level_at_valence_band_top_eV": null, "formation_energy_with_fermi_level_in_mid_gap_eV": null}, "ground_state": {"method": "r²SCAN", "program": "our DFT code", "energy_above_hull_meV_per_atom": 0, "magnetic_order": "none"}, "notes_on_the_results": {"notes": ["The defect's levels aren't settled, since not every starting structure settled in the search for a distortion that traps a hole there.", "What follows is what came out all the same, and none of it is settled. The states that are counted give no level in the gap.", "At a charge of 0, it has 1 Bi at 2.66 Å and 3 Ba at 2.77 to 3.10 Å, where O had 1 Bi at 2.34 Å and 3 Ba at 2.51 to 2.74 Å, and lies 0.3 Å off the site.", "Formation energy, not settled: 5.98 eV with the Fermi level in mid-gap (5.98 eV at the valence-band top and 5.98 eV at the conduction-band bottom), under the conditions of growth that favour the defect most, with chemical potentials, counted from the elements at 0 K, of −5.31 eV for S and −1.30 eV for O, in equilibrium with solid BaO from the Materials Project, solid Ba₃Bi₂O₆ (structure by analogy) and solid BaSO₄ from the Materials Project.", "Not every starting structure settled in the search for a distortion that traps a hole at a charge of 0, so a lower state at a charge of +1 may have been missed.", "The remaining notes are on the crystal's structure and ground state.", "In r²SCAN, a gap as narrow as this crystal's is often half the real one, or less."]}, "run_times": {"this_property": ["Our DFT code, r²SCAN single point (28 atoms, 24 k-points): 12 s on 16 vCPUs (AMD EPYC).", "Our DFT code, HSE06 single point with band energies (28 atoms, 32 k-points, bands at 4 k-points): 8.2 min on 32 vCPUs (AMD EPYC).", "Our DFT code, r²SCAN single point with band energies (28 atoms, 50 k-points, bands at 4 k-points): 29 s on 16 vCPUs (AMD EPYC).", "Our DFT code, r²SCAN DFPT Γ-point phonons, permittivity and Born charges with their ground state (28 atoms, 50 k-points, 147-point k-mesh for the density and further k-points of its own for the field's response): 24 min on 16 vCPUs (AMD EPYC).", "pydefect, finite-size charge corrections, 12 runs: 2 to 4 s each on 4 vCPUs (AMD EPYC), summing to 40 s.", "Its runs, timed or not, include those on the perfect crystal, and any on an element, but not those behind its hull of competing phases."]}}